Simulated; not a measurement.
{"formula": "BiVO(PO4)", "space_group": "P-1", "property": "orbital make-up of the electronic states", "method": {"name": "r²SCAN+U (U = 1 eV on V), with Löwdin's projections of the states", "program": "our DFT code", "known_error": "In our tests on eleven compounds of Cr to Ni, VASP's U, which acts on other orbitals than our DFT code's, gave the d states 1 to 9 points more of the valence edge, in one made the lowest empty state another band's, and moved the d states' centre up by up to 0.4 eV and the anion's p down by up to 0.6 in the five where those were compared, while another choice of orbitals often changes a share by 10 to 60% of itself."}, "notes": ["Our DFT code projects the states on free atoms' orbitals, made orthogonal by Löwdin's method, and our own script averages over energy, so counts and shares are approximate.", "A shell's centre is the mean energy of the middle 80% of its filled states, over all its element's atoms, and its marks are the means around their 10% and 90% points. Its count includes its share of the bonds, so a formally empty shell has one too.", "What a shell has below the lowest energy that is counted, as in the 2s bands of N, O and F, is left out, so its count can be short.", "Energies are from the valence-band top, and states are counted down to −12 eV, or −17 for Bi 6s. A shell may have gaps between its marks, so its centre is a mean and needn't be a level. Weight in a distant band can pull a mark far out, and the centre too.", "The U lowers the filled states of the shell that it acts on and raises the empty ones, so these figures depend on its size.", "The shares of the highest filled and the lowest empty state are means over any states that are degenerate with them. Those within 0.3 eV can differ, since a flatter band nearby can outweigh that state.", "The rest of the states lies in shells that aren't named, such as most elements' outer s, or in no orbital, as between the atoms. Most metals' empty p shells aren't projected on, so their neighbours' counts and shares take in part of that weight.", "These states are calculated without spin–orbit coupling, which would split Bi 6p.", "The remaining notes are on the crystal's structure and ground state.", "In our tests on oxides, the gap in r²SCAN with a U missed measured ones by 0.5 eV on average, and was about as often too wide as too narrow.", "With spin–orbit coupling a gap in r²SCAN+U is usually too narrow, so it needn't be nearer the real one than the gap without.", "r²SCAN+U can choose the wrong magnetic order, or give one to a crystal that really has none."], "values": {"filled_shells": {"Bi 6s": {"electrons_per_atom": 1.7, "centre_eV": -10.77, "lower_mark_eV": -12.9, "upper_mark_eV": -3.9}, "Bi 6p": {"electrons_per_atom": 1.4, "centre_eV": -6.27, "lower_mark_eV": -9.1, "upper_mark_eV": -3.3}, "V 3d": {"electrons_per_atom": 3.4, "centre_eV": -0.76, "lower_mark_eV": -5.7, "upper_mark_eV": 0.0}, "P 3p": {"electrons_per_atom": 1.0, "centre_eV": -7.94, "lower_mark_eV": -8.8, "upper_mark_eV": -5.5}, "O 2p": {"electrons_per_atom": 5.0, "centre_eV": -5.53, "lower_mark_eV": -8.7, "upper_mark_eV": -3.6}}, "shares_within_0.3_eV_of_the_valence_band_top_percent": {"V 3d": 89, "O 2p": 7, "Bi 6p": 2, "the rest": 1}, "shares_within_0.3_eV_of_the_conduction_band_bottom_percent": {"Bi 6p": 61, "O 2p": 15, "Bi 6s": 4, "V 3d": 4, "P 3p": 2, "the rest": 14}, "shares_of_the_highest_filled_state_percent": {"V 3d": 91, "O 2p": 7, "Bi 6p": 1, "the rest": 1}, "shares_of_the_lowest_empty_state_percent": {"Bi 6p": 61, "O 2p": 14, "Bi 6s": 4, "V 3d": 4, "P 3p": 2, "the rest": 15}}, "structure": {"cell": {"a": 5.34, "b": 6.65, "c": 6.715, "alpha": 110.56, "beta": 106.6, "gamma": 98.07}, "sites": [["Bi", "2i", 0.1093, 0.2748, 0.0474], ["V", "2i", 0.3279, 0.863, 0.7292], ["P", "2i", 0.3383, 0.3198, 0.6181], ["O", "2i", 0.1058, 0.2754, 0.3952], ["O", "2i", 0.2384, 0.168, 0.7249], ["O", "2i", 0.262, 0.9973, 0.0456], ["O", "2i", 0.4022, 0.7215, 0.4199], ["O", "2i", 0.4004, 0.5683, 0.7859]], "relaxed_in": "r²SCAN+U (U = 1 eV on V)", "starting_structure": "a calculated one from the Open Quantum Materials Database"}, "ground_state": {"method": "r²SCAN+U", "program": "our DFT code", "energy_above_hull_meV_per_atom": 67, "magnetic_order": "antiferromagnetic"}, "run_times": {"this_property": ["Our DFT code, r²SCAN+U single point with density of states (16 atoms, 5×5×5 k-mesh, 1,100-point k-mesh for the density of states, spin-polarised): 2.8 min on 16 vCPUs (AMD EPYC)."]}}